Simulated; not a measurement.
{"formula": "VRuIr", "space_group": "Cmcm", "property": "orbital make-up of the electronic states", "method": {"name": "r²SCAN, with Löwdin's projections of the states", "program": "our DFT code", "known_error": "In our tests on 61 crystals, our DFT code and VASP agreed within 0.05 eV on a centre and 1 point on a share nine times in ten, but another choice of orbitals often changes a share by 10 to 60% of itself, and typically moves a centre by 0.1 eV, or by 0.3 for an early metal's d and 0.7 for a metal's p."}, "notes": ["Our DFT code projects the states on free atoms' orbitals, made orthogonal by Löwdin's method, and our own script averages over energy, so counts and shares are approximate.", "A shell's centre is the mean energy of the middle 80% of its filled states, over all its element's atoms, and its marks are the means around their 10% and 90% points. Its count includes its share of the bonds, so a formally empty shell has one too.", "Energies are from the Fermi level, and states are counted down to −12 eV, or −17 for V 3d. A shell may have gaps between its marks, so its centre is a mean and needn't be a level. Weight in a distant band can pull a mark far out, and the centre too.", "Densities of states are of both spins, and are converged to about 5%, except beside narrow peaks and in dips. Those at the Fermi level are averaged over about 0.1 eV, so beside a steep edge they take in its tail.", "The rest of the states lies in shells that aren't named, such as most elements' outer s, or in no orbital, as between the atoms. Most metals' empty p shells aren't projected on, so their neighbours' counts and shares take in part of that weight.", "These states are calculated without spin–orbit coupling, which would split Ir 5d."], "values": {"filled_shells": {"V 3d": {"electrons_per_atom": 3.9, "centre_eV": -1.95, "lower_mark_eV": -5.2, "upper_mark_eV": -0.3}, "Ru 4d": {"electrons_per_atom": 7.2, "centre_eV": -3.02, "lower_mark_eV": -5.4, "upper_mark_eV": -0.7}, "Ir 5d": {"electrons_per_atom": 7.9, "centre_eV": -3.66, "lower_mark_eV": -5.8, "upper_mark_eV": -1.1}}, "states_at_the_fermi_level_per_eV_per_atom": 0.99, "mean_states_per_eV_per_atom_in_ranges_from_the_fermi_level": {"−1.5 to 0 eV": 1.13, "−0.3 to 0 eV": 1.03, "0 to 0.3 eV": 1.05, "0 to 1.5 eV": 0.81}, "shares_at_the_fermi_level_percent": {"V 3d": 42, "Ru 4d": 30, "Ir 5d": 17, "the rest": 11}, "states_at_the_fermi_level_per_eV_per_atom_of_its_element": {"V 3d": 1.25, "Ru 4d": 0.89, "Ir 5d": 0.5}}, "structure": {"cell": {"a": 2.718, "b": 13.996, "c": 4.292}, "sites": [["V", "4c", 0, 0.1076, 0.25], ["Ru", "4c", 0, 0.7749, 0.25], ["Ir", "4c", 0, 0.4394, 0.25]], "relaxed_in": "r²SCAN", "starting_structure": "a calculated one from the Alexandria database"}, "ground_state": {"method": "r²SCAN", "program": "our DFT code", "energy_above_hull_meV_per_atom": 96, "magnetic_order": "none"}, "notes_on_the_results": {"notes": ["Within 1.5 eV of the Fermi level the density of states, per eV and atom and averaged over about 0.1 eV, is highest (1.34) at −0.65 eV. Within 1.5 eV of the Fermi level it is lowest (0.61) at +0.95 eV."]}, "run_times": {"this_property": ["Our DFT code, r²SCAN single point with density of states (6 atoms, 1,352 k-points, 8,640-point k-mesh for the density of states): 27 s on 16 vCPUs (AMD EPYC)."]}}